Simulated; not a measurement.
{"formula": "La3Co4Ni2", "space_group": "C2/m", "property": "magnetic ground state among collinear orders", "method": {"name": "r²SCAN", "program": "dft", "known_error": "On metals of V to Ni other than oxides and halides in our tests, it told rightly whether a magnet has a net moment or is an antiferromagnet in 82 of 96, made strong magnets' net moments 14% too large on average, and gave moments to 13 of 22 that have no magnetic order. Its competing phases and elements may have used any of our builds. Put on one zero, their energies agreed within 0.13 meV per atom in nine of ten, but about one magnetic run in fifty ended in another state."}, "notes": ["The moments are spins alone, and a site's is that within a sphere whose radius is about 0.4 of its atom's shortest bond.", "A label such as La2 counts that element's sites, in the structure's order.", "r²SCAN puts the magnetic metals Cr, Fe and Co too low in energy beside many of their compounds, so one that has been made can seem unstable, most of all where that element is among its competing phases.", "Plain r²SCAN's moments in the antiferromagnetic metals that we tested were about right where the measured ones are large, but 1 to 2 μB too high where those are about 2 μB or less. Plain r²SCAN also gives moments, small or large, to many metals that have no magnetic order."], "caution": "Some of these results are doubtful; see the notes after them.", "values": {"magnetic_order": "antiferromagnetic", "kind_of_order_is_decided_in_this_method": true, "net_moment_μB_per_formula_unit": 0.0, "site_moments_μB": {"La2": [0.05, -0.05], "Co1": [1.61, -1.61], "Co2": [1.74, -1.74], "Ni": [0.62, -0.62]}, "list_of_orders": [{"order": "the ground state's order (spins opposed in none of the Co1–Co1 pairs at 2.24 Å, none of the Co2–Co2 pairs at 2.30 Å, none of the Co1–Co2 pairs at 4.04 Å, all at 4.24 Å and none of the Ni–Ni pairs at 4.62 Å)", "energy_meV_per_magnetic_atom": -19.4}, {"order": "parallel spins", "energy_meV_per_magnetic_atom": 0}, {"order": "spins opposed in none of the Co1–Co1 pairs at 2.24 Å, none of the Co2–Co2 pairs at 2.30 Å, all of the Co1–Co2 pairs at 4.04 Å and all at 4.24 Å (0.1 μB on Ni)", "energy_meV_per_magnetic_atom": 10.8}, {"order": "spins opposed in all of the Co1–Co1 pairs at 2.24 Å, none of the Co2–Co2 pairs at 2.30 Å, none of the Co1–Co2 pairs at 4.04 Å, all at 4.24 Å and all of the Ni–Ni pairs at 4.62 Å", "energy_meV_per_magnetic_atom": 50}]}, "structure": {"cell": {"a": 11.021, "b": 3.957, "c": 8.197, "beta": 98.66}, "sites": [["La", "2a", 0, 0, 0], ["La", "4i", 0.3366, 0, 0.3381], ["Co", "4i", 0.0524, 0, 0.3934], ["Co", "4i", 0.2761, 0, 0.9451], ["Ni", "4i", 0.3861, 0, 0.7294]], "relaxed_in": "r²SCAN", "starting_structure": "a calculated one from the Alexandria database"}, "ground_state": {"method": "r²SCAN", "program": "dft", "energy_above_hull_meV_per_atom": 95}, "notes_on_the_results": {"notes": ["By their coarse meshes of k-points, the list's energies can be several meV off.", "Spins are parallel out to 4.09 Å, and opposed in all of the Co1–Co2 pairs at 4.22 Å and in all of the Co2–Ni pairs at 4.24 Å.", "This is the lowest state found from 36 collinear starts. The list's distances and energies, per Co or Ni atom, are from rougher runs with fewer k-points, on the structure relaxed from parallel spins. With the two compared states relaxed and with the full k-points, this state lies 29 meV per Co or Ni atom below parallel spins. The list leaves out further states, from +16.7 up."]}}